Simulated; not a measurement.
{"formula": "Cs4KF5", "space_group": "I4/m", "property": "electric field gradients and quadrupole couplings", "method": {"name": "r²SCAN", "program": "dft", "known_error": "In our tests on 74 crystals, 83 quadrupole couplings of various elements lay typically 10% from the measured ones, and within 25% four times in five, though small ones can be far off."}, "notes": ["The gradients are for atoms at rest. Vzz is the tensor's principal value of largest size. A coupling is the size of eQVzz/h, for the isotope's tabulated quadrupole moment Q (Stone, IAEA, INDC(NDS)-0833, 2021). A site's number counts its element's sites in the structure's order.", "The remaining notes are on the crystal's structure and ground state.", "The gap of a halide in r²SCAN is typically 25 to 35% too narrow, by our tests."], "structure": {"cell": {"a": 9.293, "c": 5.904}, "sites": [["Cs", "8h", 0.2015, 0.4024, 0], ["K", "2a", 0, 0, 0], ["F", "2b", 0, 0, 0.5], ["F", "8h", 0.0926, 0.7237, 0]], "relaxed_in": "r²SCAN", "starting_structure": "a calculated one from the Alexandria database"}, "values": {"sites": {"Cs": {"Vzz_1e21_V_per_m2": 4.72, "asymmetry": 0.49, "isotope": "133Cs", "quadrupole_coupling_size_MHz": 0.391, "highest_NQR_line_MHz": 0.082}, "K": {"Vzz_1e21_V_per_m2": 2.04, "asymmetry": 0.0, "Vzz_axis": "along c (towards a neighbouring F)", "isotope": "39K", "quadrupole_coupling_size_MHz": 2.98, "highest_NQR_line_MHz": 1.49}, "F1": {"Vzz_1e21_V_per_m2": 1.69, "asymmetry": 0.0}, "F2": {"Vzz_1e21_V_per_m2": 0.7, "asymmetry": 0.08}}}, "ground_state": {"method": "r²SCAN", "program": "dft", "energy_above_hull_meV_per_atom": 17, "magnetic_order": "none"}, "run_times": {"this_property": ["r²SCAN single point with electric field gradients (10 atoms, 160 k-points): 13 s on 4 vCPUs (Intel Xeon)."]}}